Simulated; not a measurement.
{"formula": "Ru2Si3", "space_group": "Pbcn", "property": "point defect", "of": {"defect": "Ru vacancy", "site": ["Ru", "4c", 0, 0.0399, 0.25]}, "method": {"name": "HSE06 supercell at one k-point, with the atoms relaxed from where r²SCAN left them after a search in PBEsol, and corrected for its size, with r²SCAN's changes of energy in a larger supercell of 160 atoms", "program": "VASP 6.6.1, with our DFT code for the band gap and the permittivities, and pydefect 0.10.1 for the correction", "known_error": "This sort of defect wasn't checked systematically, but donors' levels deeper than 0.1 eV were 0.3 eV from measured ones on average, and anion vacancies' 0.5 eV; those tests had no larger supercell and no relaxation in the hybrid."}, "notes": ["An element's sites are numbered in the order in which the structure lists them.", "The remaining notes are on the crystal's structure and ground state.", "In an intermetallic compound, boride, carbide or silicide of a transition metal, the gap in r²SCAN can be too wide as well as too narrow."], "caution": "The crystal's structure or ground state is in some doubt; see the notes after the results.", "values": {"host_band_gap_eV": 1.09}, "structure": {"cell": {"a": 11.084, "b": 8.946, "c": 5.536}, "sites": [["Ru", "4c", 0, 0.0399, 0.25], ["Ru", "4c", 0, 0.5761, 0.25], ["Ru", "8d", 0.2456, 0.1877, 0.2372], ["Si", "8d", 0.0739, 0.2062, 0.9428], ["Si", "8d", 0.1328, 0.3972, 0.3964], ["Si", "8d", 0.1792, 0.0631, 0.5869]], "relaxed_in": "r²SCAN", "starting_structure": "a calculated one from the Materials Project"}, "ground_state": {"method": "r²SCAN", "program": "our DFT code", "energy_above_hull_meV_per_atom": 0, "magnetic_order": "none"}, "notes_on_the_results": {"notes": ["Charges from +2 to −2 were calculated, in a supercell of 80 atoms whose images lie 10.5 Å apart. There, at one mean-value k-point, away from Γ, VASP relaxed 56 defect structures with PBEsol, and then, with r²SCAN, the best at each charge that the defect held. A relaxation stops, often at its first step in the second functional, once it is predicted to gain under 4 meV more in the first or 8 meV in the second, and that gain is counted. One that runs out of steps may have up to 50 meV left. The size correction (after Kumagai and Oba) uses a static permittivity of 45 to 81 by axis. Each of three sites of Ru had its own search through the charges. The numbers here are for the site Ru1, on which the defect costs least in r²SCAN, to within 0.1 eV, in mid-gap.", "VASP then relaxed the perfect cell and five of the defect's structures in HSE06, on the same lattice. The perfect cell's atoms moved by up to 0.02 Å, which gained 0.05 eV, and the defect's structures were given the same moves beforehand. The valence-band top is the perfect cell's highest level, moved by r²SCAN's step from its k-point to the true top, and the gap of 1.1 eV is HSE06's by our DFT code.", "With r²SCAN, VASP also relaxed the states that are stable or nearly so in a larger supercell, of 160 atoms whose images lie 14.2 Å apart, and corrected them likewise. That changed their energies by −0.11 eV at +2, −0.07 eV at 0 and 0.00 eV at −2. HSE06 wasn't run in that cell, and its energies at those charges are given the same changes.", "As the Fermi level rises through the gap, the defect's charge seems to go from +2 to 0, then −2. (+2/0) isn't settled: at a charge of +1, its electron might trap itself in so polar a crystal, and no distortion that would trap it was calculated. Whatever that state's energy, the charges +2 and 0 cross 0.55 eV above the valence-band top and 0.54 eV below the conduction-band bottom. The charge of 0 may not be stable at all, since the state at a charge of +1 may lie lower. (0/−2) isn't settled: at a charge of −1, its hole might trap itself in so polar a crystal, and no distortion that would trap it was calculated. Whatever that state's energy, the charges 0 and −2 cross 0.66 eV above the valence-band top and 0.43 eV below the conduction-band bottom. The charge of 0 may not be stable at all, since the state at a charge of −1 may lie lower.", "Counting from the valence-band top, the study from r²SCAN's energies, in the same gap, has (+2/0) unsettled at 0.61 eV; (0/−2) unsettled at 0.62 eV.", "At a charge of 0, its 8 nearest Si (at first 2.36 to 2.73 Å away) move by up to 0.3 Å outwards and 0.3 Å inwards, and its 2 nearest Ru (at first 2.86 Å away) move about 0.05 Å inwards. At a charge of −2, its 8 nearest Si (at first 2.36 to 2.73 Å away) move by up to 0.3 Å inwards, and its 2 nearest Ru (at first 2.86 Å away) move about 0.05 Å inwards. At a charge of +2, its 8 nearest Si (at first 2.36 to 2.73 Å away) move by up to 0.3 Å outwards and 0.1 Å inwards, and its 2 nearest Ru (at first 2.86 Å away) move about 0.1 Å inwards.", "The defect's own relaxation in HSE06 gained 0.01 eV at +2, 0.20 eV at 0 and 0.01 eV at −2.", "The levels on the other sites are only for information, and are from r²SCAN's energies in the first supercell, counted from HSE06's valence-band top. On Ru2 it costs 0.28 eV more in mid-gap, and has (+2/0) unsettled at 0.22 eV; (0/−2) unsettled at 0.51 eV. On Ru3 it costs 0.83 eV more in mid-gap, and has (+2/0) unsettled at 0.49 eV; (0/−2) unsettled at 0.70 eV; (−2/−4) at 0.93 eV. So a lower state on another site may have been missed.", "These further numbers aren't settled. States at a charge of +1 and −1 aren't counted, since a carrier is held only weakly or loosely, and a distortion that wasn't calculated might trap it. If they are counted, then by HSE06's own states, at +2, +1, 0, −1 and −2, the metastable (−1/−2) lies 0.53 eV above the valence-band top, the metastable (+2/+1) lies 0.35 eV below the conduction-band bottom, the uncounted state at a charge of −1 misses being stable by 0.13 eV and the uncounted state at a charge of +1 misses being stable by 0.19 eV.", "The remaining notes are on the crystal's structure and ground state.", "Learned potentials relaxed some other structures of this formula and put them higher, and DFT didn't calculate them, so one may still be lower."]}, "run_times": {"this_property": ["Our DFT code, r²SCAN single point (40 atoms, 16 k-points): 28 s on 4 vCPUs (AMD EPYC).", "Our DFT code, HSE06 single point with band energies (40 atoms, 45 k-points, bands at 4 k-points): 5.8 min on 32 vCPUs (AMD EPYC).", "Our DFT code, r²SCAN single point with band energies (40 atoms, 32 k-points, bands at 4 k-points): 14 s on 16 vCPUs (AMD EPYC).", "Our DFT code, r²SCAN DFPT Γ-point phonons, permittivity and Born charges with their ground state (40 atoms, 90 k-points, further k-points of its own for the field's response): 9.1 min on 16 vCPUs (AMD EPYC).", "pydefect, finite-size charge corrections, 68 runs: 2 to 3 s each on 4 vCPUs, summing to 2.8 min.", "Its runs, timed or not, include those on the perfect crystal, and the semilocal search for the defect's structures."]}}